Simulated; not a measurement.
{"formula": "Y8Ag2Ga", "space_group": "C2/m", "property": "orbital make-up of the electronic states", "method": {"name": "r²SCAN, with Löwdin's projections of the states", "program": "our DFT code", "known_error": "In our tests on 61 crystals, our DFT code and VASP agreed within 0.05 eV on a centre and 1 point on a share nine times in ten, but another choice of orbitals often changes a share by 10 to 60% of itself, and typically moves a centre by 0.1 eV, or by 0.3 for an early metal's d and 0.7 for a metal's p."}, "notes": ["Our DFT code projects the states on free atoms' orbitals, made orthogonal by Löwdin's method, and our own script averages over energy, so counts and shares are approximate.", "A shell's centre is the mean energy of the middle 80% of its filled states, over all its element's atoms, and its marks are the means around their 10% and 90% points. Its count includes its share of the bonds, so a formally empty shell has one too.", "Energies are from the Fermi level, and states are counted down to −12 eV, or −17 for Y 4d, Ga 4s and Ga 4p. A shell may have gaps between its marks, so its centre is a mean and needn't be a level. Weight in a distant band can pull a mark far out, and the centre too.", "Densities of states are of both spins, and are converged to about 5%, except beside narrow peaks and in dips. Those at the Fermi level are averaged over about 0.1 eV, so beside a steep edge they take in its tail.", "The rest of the states lies in shells that aren't named, such as most elements' outer s, or in no orbital, as between the atoms. Most metals' empty p shells aren't projected on, so their neighbours' counts and shares take in part of that weight.", "The d shell of Y is wide enough to take in part of the neighbours' states, so its weight in the filled states and at the Fermi level can be too high."], "caution": "The crystal's structure or ground state is in some doubt; see the notes after the results.", "values": {"filled_shells": {"Y 4d": {"electrons_per_atom": 2.1, "centre_eV": -1.19, "lower_mark_eV": -3.7, "upper_mark_eV": -0.3}, "Ag 4d": {"electrons_per_atom": 9.7, "centre_eV": -5.28, "lower_mark_eV": -5.4, "upper_mark_eV": -5.2}, "Ga 4s": {"electrons_per_atom": 1.2, "centre_eV": -6.35, "lower_mark_eV": -6.7, "upper_mark_eV": -4.2}, "Ga 4p": {"electrons_per_atom": 2.6, "centre_eV": -1.79, "lower_mark_eV": -2.9, "upper_mark_eV": -0.6}}, "states_at_the_fermi_level_per_eV_per_atom": 0.59, "mean_states_per_eV_per_atom_in_ranges_from_the_fermi_level": {"−1.5 to 0 eV": 0.89, "−0.3 to 0 eV": 0.76, "0 to 0.3 eV": 0.61, "0 to 1.5 eV": 1.15}, "shares_at_the_fermi_level_percent": {"Y 4d": 79, "Ga 4p": 4, "Ag 4d": 1, "the rest": 16}, "states_at_the_fermi_level_per_eV_per_atom_of_its_element": {"Y 4d": 0.64, "Ag 4d": 0.04, "Ga 4s": 0.019, "Ga 4p": 0.23}}, "structure": {"cell": {"a": 17.831, "b": 5.228, "c": 6.918, "beta": 107.41}, "sites": [["Y", "4i", 0.0918, 0, 0.4536], ["Y", "4i", 0.1679, 0, 0.9783], ["Y", "4i", 0.3024, 0, 0.6833], ["Y", "4i", 0.4707, 0, 0.2163], ["Ag", "4i", 0.3174, 0, 0.2814], ["Ga", "2a", 0, 0, 0]], "relaxed_in": "r²SCAN", "starting_structure": "a calculated one from the Alexandria database"}, "ground_state": {"method": "r²SCAN", "program": "our DFT code", "energy_above_hull_meV_per_atom": 35, "magnetic_order": "ferromagnetic", "kind_of_order_is_decided_in_this_method": false}, "notes_on_the_results": {"notes": ["Within 1.5 eV of the Fermi level the density of states, per eV and atom and averaged over about 0.1 eV, is highest (1.59) at +1.35 eV. Within 1.5 eV of the Fermi level it is lowest (0.54) at −1.30 eV.", "The remaining notes are on the crystal's structure and ground state.", "DFT often gives a metal weak moments that the real one lacks, so this one's may not be real."]}, "run_times": {"this_property": ["Our DFT code, r²SCAN single point with density of states (11 atoms, 294 k-points, 1,690-point k-mesh for the density of states, spin-polarised): 2.4 min on 16 vCPUs (AMD EPYC)."]}}